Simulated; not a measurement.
{"formula": "AgBr", "space_group": "Fm-3m", "property": "relaxed structure and ground state", "method": {"name": "r²SCAN-L", "program": "VASP 6.6.1", "in_general": "The crystal is relaxed with density functional theory in VASP, a plane-wave PAW code, using r²SCAN-L, a meta-GGA functional that takes the density's Laplacian in place of the orbitals' kinetic energy, with spin. DFT starts from a learned potential's guess (PET-MAD or PET-OMat) where that lies near the starting structure, and from the starting structure too where the guess goes far. A few collinear magnetic orders are tried wherever a moment survives, and the relaxation keeps the starting symmetry unless such an order lowers it. All this is at 0 K, for perfectly ordered crystals, without zero-point energy, spin–orbit coupling, a Hubbard U or long-range dispersion forces. VASP gives the energies, forces and stresses, and our own optimiser moves the atoms and the cell, with the stress corrected for the finite cutoff. With moments it converges badly in VASP at these settings. In our tests on 16 small magnets a tenth of its runs failed, and only four crystals had a result after four or more hours on 16 CPUs. Four elements that it doesn't take here converged in it to energies that seem too low by over 0.1 eV per atom, and a compound could do the same.", "caveats": ["In our tests this functional took one or more elements, which it isn't run on, to energies that seem too low by over 0.1 eV per atom. A compound could do the same."]}, "structure": {"cell": {"a": 5.817}, "sites": [["Ag", "4a", 0, 0, 0], ["Br", "4b", 0.5, 0.5, 0.5]], "relaxed_in": "r²SCAN-L", "starting_structure": "a measured one from the Crystallography Open Database", "before_relaxation": {"space_group": "Fm-3m", "cell": {"a": 5.772}, "sites": [["Ag", "4a", 0, 0, 0], ["Br", "4b", 0.5, 0.5, 0.5]]}}, "values": {"volume_Å3_per_atom": 24.6, "density_g_per_cm3": 6.34, "formation_energy_eV_per_atom": -0.44, "band_gap_eV": 1.1, "least_direct_gap_eV": 2.86, "magnetic_order": "none"}, "measured": ["Measured at an unlisted temperature: a = 5.772 Å (Hull and Keen, Physical Review B, 1999; COD 9011682). The relaxed volume is 2.4% larger."], "notes_on_the_results": {"notes": ["Relaxed AgBr: space group Fm-3m, 2 atoms in the primitive cell, 24.60 Å³ per atom, 6.34 g/cm³", "Neighbours: Ag has 6 Br at 2.91 Å [AgBr₆ octahedron]. Br has 6 Ag at 2.91 Å.", "Formation energy: −0.440 eV per atom, from fcc Ag (space group Fm-3m) and solid Br₂ (space group Cmce).", "Magnetism: no moments. No lower state came from starting with parallel or opposed spins.", "Band gap (r²SCAN-L): 1.10 eV, indirect, from L to Γ. The least direct gap is 2.86 eV, at Γ."]}, "run_times": {"this_calculation": ["VASP, r²SCAN-L single point, 5 runs: from 16 s (2 atoms, 128 k-points, light settings) to 35 s (4 atoms, 64 k-points, spin-polarised, light settings) on 4 vCPUs, summing to 2.1 min.", "The learned potential PET-OMat, finite-difference Hessian to precondition DFT's relaxation (2 atoms): 10 s on 4 vCPUs (AMD EPYC).", "VASP, r²SCAN-L relaxation (2 atoms, 5×5×5 k-mesh, 3 steps): 84 s on 4 vCPUs (AMD EPYC).", "VASP, r²SCAN-L single point with band energies (2 atoms, 6×6×6 k-mesh, bands at 51 k-points): 56 s on 4 vCPUs (Intel Xeon).", "Together these used 18 vCPU-minutes."]}}